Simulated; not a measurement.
{"formula": "Sr2Cu3Ga", "space_group": "Fmmm", "property": "relaxed structure and formation energy", "method": {"name": "r²SCAN", "program": "dft", "known_error": "On alloys and other crystals with few anions or none in our tests, it missed measured formation enthalpies by 0.05 eV per atom and volumes by 1.5% on average. Its competing phases and elements may have used any of our builds. Put on one zero, their energies agreed within 0.13 meV per atom in nine of ten, but about one magnetic run in fifty ended in another state."}, "notes": ["The hull is built from a list of measured and predicted phases of these elements, in the same method. Most of those were relaxed by a learned potential and then loosely by DFT, which in a few left the potential's cell as it was.", "In our tests the cohesive energies of 22 transition metals missed by 0.4 eV per atom on average, and a compound carries its elements' errors in proportion.", "The states at the Fermi level are averaged over about 0.1 eV.", "A label such as Sr1 counts that element's sites, in the structure's order.", "The formation energy is relative to fcc Sr (ferromagnetic in r²SCAN, unlike the real metal; the moments lower that metal by about 8 meV per Sr atom), fcc Cu and α-Ga.", "Our list of phases has no other structure of this formula, so none was compared."], "structure": {"cell": {"a": 8.932, "b": 8.432, "c": 14.768}, "sites": [["Sr", "8f", 0.25, 0.25, 0.25], ["Sr", "8g", 0.2436, 0, 0], ["Cu", "8i", 0, 0, 0.1669], ["Cu", "16m", 0, 0.2505, 0.4174], ["Ga", "8i", 0, 0, 0.3349]], "relaxed_in": "r²SCAN", "before_relaxation": {"source": "a guess, made by putting other elements into a known structure and scaling its cell", "space_group": "Fmmm", "cell": {"a": 8.069, "b": 9.043, "c": 15.465}, "sites": [["Sr", "8f", 0.25, 0.25, 0.25], ["Sr", "8g", 0.2399, 0, 0], ["Cu", "8i", 0, 0, 0.1675], ["Cu", "16m", 0, 0.2464, 0.4158], ["Ga", "8i", 0, 0, 0.3338]]}}, "values": {"formation_energy_eV_per_atom": -0.144, "energy_above_hull_meV_per_atom": 67, "cohesive_energy_eV_per_atom": 3.16, "band_gap_eV": 0.0, "states_at_fermi_level_per_eV_per_atom": 0.59, "unenhanced_sommerfeld_coefficient_mJ_per_K2_per_mol_of_atoms": 1.38, "density_g_per_cm3": 5.2, "volume_Å3_per_atom": 23.17, "magnetic_order": "none", "dimensions_of_bonding": 3, "is_polar": false, "nearest_neighbours_Å": {"Cu–Cu": 2.44, "Cu–Ga": 2.44, "Sr–Cu": 3.26}, "neighbours": {"Sr1": "8 Cu (4 at 3.31 and 4 at 3.33 Å) and 4 Ga at 3.32 Å", "Sr2": "10 Cu (4 at 3.26, 2 at 3.29 and 4 at 3.35 Å) and 2 Ga at 3.35 Å", "Cu1": "2 Cu at 2.44 Å, 1 Ga at 2.48 Å and 6 Sr (2 at 3.29 and 4 at 3.31 Å)", "Cu2": "1 Ga at 2.44 Å, 2 Cu at 2.44 Å and 6 Sr (2 at 3.26, 2 at 3.33 and 2 at 3.35 Å)", "Ga": "3 Cu (2 at 2.44 and 1 at 2.48 Å) and 6 Sr (4 at 3.32 and 2 at 3.35 Å)"}, "lowest_mixture_of_other_formulas": [{"formula": "SrCu2Ga", "space_group": "R-3m", "share_of_atoms": 0.667, "formation_energy_eV_per_atom": -0.279, "structure_is_from": "the Materials Project"}, {"formula": "SrCu", "space_group": "P6_3/mmc", "share_of_atoms": 0.333, "formation_energy_eV_per_atom": -0.076, "structure_is_from": "the Materials Project"}], "energy_above_that_mixture_meV_per_atom": 67}, "notes_on_the_results": {"notes": ["DFT reaches this structure both by itself and after a learned potential has taken the relaxation's first steps. No distortion of lower symmetry was looked for, except any that an order of spins or orbitals brings, so the crystal may be unstable against one.", "No lower state came from starting with parallel spins."]}, "run_times": {"relaxation_and_ground_state": ["The learned potential PET-MAD, first guess at the structure, which DFT may not use (12 atoms): 14 s on 4 vCPUs (AMD EPYC).", "r²SCAN single point, 5 runs (12 atoms): from 19 s (128 k-points, light settings) to 34 s (128 k-points, spin-polarised, light settings) on 4 vCPUs (AMD EPYC), summing to 2.1 min.", "r²SCAN single point (12 atoms, 360 k-points): 22 s on 16 vCPUs (AMD EPYC).", "r²SCAN relaxation, 3 runs (12 atoms): from 7 s (75 k-points, 2 steps) to 25 s (360 k-points, 4 steps) on 16 vCPUs (AMD EPYC), summing to 47 s.", "r²SCAN relaxation (12 atoms, 63 k-points, 6 steps): 24 s on 4 vCPUs (AMD EPYC).", "r²SCAN single point with band energies (12 atoms, 189 k-points, bands at 160 k-points): 21 s on 16 vCPUs (AMD EPYC).", "Together these used 35 vCPU-minutes."]}}